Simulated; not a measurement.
{"formula": "Tl2FeSnCl6", "space_group": "P-1", "property": "effective masses", "method": {"name": "r²SCAN+U+rVV10 without spin–orbit coupling or phonons, as the bare bands' conductivity masses, averaged over each edge's carriers at 300 K", "program": "The DFT code and BoltzTraP2 26.3.1", "known_error": "We have no test on magnets, whose masses depend strongly on the functional and the U."}, "notes": ["A carrier's mass is the harmonic mean over directions.", "The distance to the next band is the least at one k-point, among the states within 0.1 eV of the edge.", "Spin–orbit coupling on its heavy atoms can change the masses markedly.", "The moments are held in their order, which a real crystal may have lost at 300 K. Another order, even of nearly the same energy, can halve or double a heavy mass.", "These masses can depend strongly on the U, and with the same U two codes differed by a quarter in one of our tests. Real carriers in such a crystal may hop as small polarons, which are left out.", "The remaining notes are on the crystal's structure and ground state.", "In our tests on five chlorides and bromides, the gap in r²SCAN with a U was up to 1.5 eV too narrow.", "r²SCAN+U+rVV10 can choose the wrong magnetic order, or give one to a crystal that really has none.", "With a U, an order of the d orbitals can distort a crystal far more than it really does."], "structure": {"cell": {"a": 7.158, "b": 7.184, "c": 7.214, "alpha": 119.17, "beta": 90.97, "gamma": 117.66}, "sites": [["Tl", "2i", 0.2315, 0.4947, 0.7584], ["Fe", "1a", 0, 0, 0], ["Sn", "1f", 0.5, 0, 0.5], ["Cl", "2i", 0.166, 0.9825, 0.6955], ["Cl", "2i", 0.2101, 0.4755, 0.2007], ["Cl", "2i", 0.3133, 0.0415, 0.1904]], "relaxed_in": "r²SCAN+U+rVV10 (U = 2.5 eV on Fe)", "starting_structure": "a calculated one from the Alexandria database"}, "values": {"electron_mass_mₑ": 1.9, "electron_masses_by_direction_mₑ": {"at 14° from [101]": 1.7, "at 9° from the normal to the ac plane": 1.9, "at 11° from [10−1]": 2.2}, "electron_density_of_states_mass_mₑ": 3.3, "effective_density_of_conduction_states_at_300_K_per_cm3": 1.5e+20, "distance_to_the_next_conduction_band_of_its_spin_eV": 0.15, "hole_mass_mₑ": 1.6, "hole_masses_by_direction_mₑ": {"at 5° from [110]": 0.82, "at 10° from [1−10]": 2.0, "at 9° from the normal to the ab plane": 8.1}, "hole_density_of_states_mass_mₑ": 1.9, "effective_density_of_valence_states_at_300_K_per_cm3": 6.6e+19, "distance_to_the_next_valence_band_of_its_spin_eV": 0.25}, "ground_state": {"method": "r²SCAN+U+rVV10", "program": "dft", "energy_above_hull_meV_per_atom": 45, "magnetic_order": "antiferromagnetic"}, "notes_on_the_results": {"notes": ["The magnetic cell is twice as large as the crystal's primitive cell. That folds the bands, so the next band can be the same one, brought from another wavevector.", "The remaining notes are on the crystal's structure and ground state.", "The crystal's relaxation began in space group R-3 with 10 atoms in the primitive cell, and didn't keep that symmetry."]}, "run_times": {"this_property": ["r²SCAN+U+rVV10 single point with band energies, 6 runs (20 atoms, 90 k-points, spin-polarised): from 85 s (bands at 1 k-point) to 3.1 min (bands at 274 k-points) on 16 vCPUs (Intel Xeon), summing to 15 min.", "BoltzTraP2, band interpolation and Boltzmann transport (20 atoms, 12 bands, 573 irreducible k-points): 13 s on 4 vCPUs (AMD EPYC).", "Together these used 3.9 vCPU-hours."]}}